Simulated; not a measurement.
{"formula": "BaZn3V2O8(OH)2", "space_group": "R-3m", "property": "point defect", "of": {"defect": "Al on Zn's site"}, "method": {"name": "DD-RSH-CAM supercell at one k-point, with the atoms held where r²SCAN left them after a search in PBEsol, and corrected for its size", "program": "Our DFT code for the hybrid's energies, with VASP 6.6.1 for the search and the defect's orbitals, our DFT code for the band gap and the permittivities, and pydefect 0.10.1 for the correction", "known_error": "Seventeen donors' levels were 0.19 eV from measured ones on average, but the six deeper than 0.1 eV were 0.4 off and the worst 1.7. Those checks against measurement, and any on this hybrid's levels in the notes, took its energies from VASP, and weren't repeated with our DFT code's, which are used here."}, "notes": ["Only the nearest neighbours are listed, so longer bonds may be left out.", "The remaining notes are on the crystal's structure and ground state.", "In our tests on thirteen oxides of pentavalent V, the gap in r²SCAN was from 13% narrower than the measured one to 30% wider, and more often wider."], "caution": "Some of these results are doubtful; see the notes after them.", "values": {"host_band_gap_eV": 6.67, "stable_charges": [1, 0], "further_charges_may_be_stable": true, "transition_levels": [{"charges": "+1/0", "above_valence_band_eV": 4.07, "below_conduction_band_eV": 2.6}]}, "structure": {"cell": {"a": 5.941, "c": 20.941}, "sites": [["Ba", "3a", 0, 0, 0], ["Zn", "9d", 0.5, 0, 0.5], ["V", "6c", 0, 0, 0.4121], ["O", "6c", 0, 0, 0.2102], ["O", "6c", 0, 0, 0.3326], ["O", "18h", 0.1607, 0.8393, 0.562], ["H", "6c", 0, 0, 0.2577]], "relaxed_in": "r²SCAN", "starting_structure": "a measured one from the Crystallography Open Database"}, "ground_state": {"method": "r²SCAN", "program": "our DFT code", "energy_above_hull_meV_per_atom": 0, "magnetic_order": "none"}, "notes_on_the_results": {"notes": ["By its imaginary polar vibration the perfect crystal would distort at 0 K, and these numbers are for the undistorted form.", "Charges from +1 to −1 were calculated, in a supercell of 72 atoms whose images lie 9.8 Å apart. There, at one mean-value k-point, away from Γ, VASP relaxed ten defect structures with PBEsol, and then, with r²SCAN, the best at each charge that the defect held. A relaxation stops, often at its first step in the second functional, once it is predicted to gain under 4 meV more in the first or 8 meV in the second, and that gain is counted. One that runs out of steps may have up to 50 meV left. The size correction (after Kumagai and Oba) uses a static permittivity taken as 12 to 54 by axis. In our DFT code's perturbation theory with r²SCAN a polar vibration is imaginary, at 21i cm⁻¹, so the crystal has no static permittivity of its own, and that vibration is taken as real and very soft.", "VASP then ran DD-RSH-CAM on three of the defect's structures and on the perfect cell, with the atoms held. Those are the states that were stable in r²SCAN or might become so, and the hybrid hasn't tested any other charge. The valence-band top is the perfect cell's highest level, moved by r²SCAN's step from its k-point to the true top, and the gap of 6.7 eV is DD-RSH-CAM's by our DFT code. DD-RSH-CAM's share of exact exchange falls from 100% at short range to 26% at long range, which is the inverse of the crystal's electronic permittivity, and is half way between at 0.3 Å. Where a band edge is made of d levels whose shell isn't full, DD-RSH-CAM's gap can be far too wide: by 1 to 3 eV in the monoxides from MnO to NiO (Liu et al., 2020, J. Phys.: Condens. Matter 32, 015502). In our tests it is 0.7 eV too wide in TiO₂, whose shell is empty, and in LiCoO₂, whose cobalt has no moment, it is 6.5 eV where HSE06 gives 4.2. Our DFT code then ran each of VASP's DD-RSH-CAM supercells again, with its own PAW files, starting from VASP's spins, and sought no other spin. The hybrid's energies and forces, the potentials for its size corrections and the perfect cell's levels are all our DFT code's. VASP's runs give only the shapes and heights of the defect's orbitals, which decide whether a state counts, and the atoms' shares of the spin.", "As the Fermi level rises through the gap, the defect's charge goes from +1 to 0. (+1/0) lies 4.07 eV above the valence-band top and 2.60 eV below the conduction-band bottom. No negative state was found to be stable in the gap (but no starting structure put a second electron into the first one's distortion).", "Counting from the valence-band top, the study from r²SCAN's energies, in HSE06's gap of 4.7 eV, has (+1/0) at 3.48 eV. That puts (+1/0) 1.18 eV below HSE06's conduction-band bottom. That study's energy at a charge of 0 isn't plain r²SCAN's, whose self-interaction tends to spread a carrier. The trapped electron's energy is taken from its orbital, as calculated in the same structure without that carrier. That study's figures are by VASP.", "At a charge of +1, it has 6 O at 1.86 to 1.95 Å, where Zn had 6 O at 1.94 to 2.18 Å. At a charge of 0, with one unpaired electron and 91% of the atoms' spin on one V, it has 6 O at 1.85 to 1.99 Å, where Zn had 6 O at 1.94 to 2.18 Å.", "At a charge of 0, DD-RSH-CAM leaves a force of 1.3 eV/Å, net of any in the perfect cell, on an atom, so that state might gain up to some tenths of an eV by relaxing. With self-interaction taken out, the study in r²SCAN traps an electron 1.18 eV from the conduction-band bottom, at a charge of 0. Methods can differ by half an eV or more on such a carrier, even on one structure.", "At a charge of −1 the extra electrons spread widely from each of the search's usual starting structures that settled in PBEsol, whose conduction band lies too low. A DX centre isn't ruled out."]}, "run_times": {"this_property": ["Our DFT code, r²SCAN DFPT permittivity and Born charges with their ground state (18 atoms, 50 k-points, further k-points of its own for the field's response): 11 s on 16 vCPUs (AMD EPYC).", "Our DFT code, RPA@r²SCAN dielectric matrix at one q-point with its ground state (18 atoms, 4 k-points, 890 empty bands, 150 eV screening cutoff): 17 s on 16 vCPUs (AMD EPYC).", "Our DFT code, DD-RSH-CAM single point (18 atoms, 25 k-points): 24 s on 16 vCPUs (AMD EPYC).", "Our DFT code, DD-RSH-CAM's screened stand-in single point with band energies (18 atoms, 25 k-points, bands at 3 k-points): 29 s on 16 vCPUs (AMD EPYC).", "Our DFT code, r²SCAN single point (18 atoms, 50 k-points): 10 s on 4 vCPUs (AMD EPYC).", "Our DFT code, HSE06 single point with band energies (18 atoms, 25 k-points, bands at 3 k-points): 56 s on 16 vCPUs (AMD EPYC).", "Our DFT code, r²SCAN single point with band energies (18 atoms, 108 k-points, bands at 4 k-points): 11 s on 4 vCPUs (AMD EPYC).", "Our DFT code, r²SCAN DFPT Γ-point phonons, permittivity and Born charges with their ground state (18 atoms, 50 k-points, further k-points of its own for the field's response): 32 s on 16 vCPUs (AMD EPYC).", "pydefect, finite-size charge corrections, 17 runs: 2 to 4 s each on 4 vCPUs (AMD EPYC), summing to 39 s.", "Our DFT code, DD-RSH-CAM single point of a supercell, 4 runs (72 atoms, 1 k-point): from 4.9 min to 27 min (spin-polarised) on 4 vCPUs (Intel Xeon), summing to 54 min.", "Its runs, timed or not, include those on the perfect crystal, and the semilocal search for the defect's structures."]}}